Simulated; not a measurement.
{"material": "amorphous Hf₆₄Si₂₂Al₁₄ oxide", "family": "amorphous high-κ oxides", "design": {"base": "Hf", "second": "Al", "second_percent": 14, "third": "Si", "third_percent": 22, "fourth": null, "fourth_percent": 0, "nitrogen": 0}, "nominal_atomic_percent": {"Al": 4.78, "Hf": 21.84, "O": 65.87, "Si": 7.51}, "method": "One cell of this glass, which learned potentials quenched from the melt and DFT then relaxed. One cell's values scatter about the glass's. Springs kept the hot anions from pairing. So fast a quench leaves more disorder than a real glass has, and the composition may really crystallise or unmix. VASP then calculated the cells in r²SCAN+rVV10 at one k-point, without spin. A cell counts as relaxed if no force is over 0.15 eV/Å. A learned potential proposes how the ions follow a strain or a field, and directions in which it slides are pinned. That can leave one cell's modulus a fifth too high. The moduli are Voigt's averages, an upper bound. Neighbours are counted within 1.32 times the cation's usual distance to its three nearest anions, and their means are over the cations. The mean bond length averages each kind of bond's median. The formation energy is from the elements' crystals and molecules, whose runs had their own cutoff and k-meshes, with no correction. The electrons' responses are plain r²SCAN's. The spectrum is of independent electrons on a finer mesh, with the empty bands raised by HSE06's shift. Tauc's line is fitted where α is 30,000 to 200,000 per cm, and no gap is given where it ends well below the cells' lowest transitions. The index is at 633 nm, from ε∞ in a finite field, with that spectrum's dispersion.", "check_against_measurements": {"summary": "Against measurements on dense films and bulk glasses of oxides and oxynitrides, this method's mean error, and its root-mean-square error in a change, were: density 1% low and 5% (45 cases); Young's modulus 18% low and 21% (29 cases); index 1% high and 3% (34 cases); dielectric constant κ 3% low and 37% (76 cases); Tauc gap 13% low and 23% (31 cases, and 1 with no value). Over amorphous materials of all sorts, they were 1% high and 2% for 50 bond lengths, and 1% high and 13% for 53 coordination numbers. No formation energy or thermal conductivity was compared.", "properties": {"density": {"bar": "met", "least_change_taken_as_resolved": "12%"}, "Young's modulus": {"bar": "missed, with an error in a change of 21% (23% among films), against a bar of 11% and 64% for predicting no change", "least_change_taken_as_resolved": "26%"}, "refractive index": {"bar": "missed, with an error in a change of 4.1% among films, against a bar of 3.5% and 19% for predicting no change", "least_change_taken_as_resolved": "7%"}, "dielectric constant κ": {"bar": "missed, with an error in a change of 37% (45% among films), against a bar of 15% and 90% for predicting no change", "least_change_taken_as_resolved": "57%"}, "Tauc gap": {"bar": "missed, with an error in a change of 23%, against a bar of 9% and 39% for predicting no change", "least_change_taken_as_resolved": "26%"}, "mean bond length": {"bar": "missed, with an error in a change of 2.7% among films, against a bar of 2% and 22% for predicting no change", "least_change_taken_as_resolved": "4%"}, "mean coordination number": {"bar": "missed, with an error in a change of 13% (15% among films), against a bar of 10% and 69% for predicting no change", "least_change_taken_as_resolved": "17%"}}}, "atoms_in_the_cell": {"Al": 4, "Hf": 22, "O": 66, "Si": 8}, "density_g_per_cm3": 7.711, "youngs_modulus_gpa": 157.271, "mean_coordination": 5.735, "mean_bond_length_angstrom": 2.019, "formation_energy_ev_per_atom": -3.492, "static_dielectric_constant": 15.932, "refractive_index": 1.982, "tauc_gap_ev": 5.79, "bulk_modulus_gpa": 142.839, "shear_modulus_gpa": 59.731, "electronic_dielectric_constant": 3.83, "hse06_gap_between_levels_at_gamma_ev": 5.896, "failures": [], "structure_from_the_learned_potential": {"cubic_cell_side_angstrom": 10.486, "positions_angstrom": {"Al": [[6.744, 0.095, 4.151], [6.617, 1.844, 0.701], [9.774, 7.893, 2.955], [7.029, 7.935, 3.987]], "Hf": [[4.824, 9.124, 2.261], [7.674, 9.217, 0.665], [5.958, 5.038, 6.708], [1.734, 3.036, 3.134], [3.209, 3.438, 0.343], [1.373, 5.775, 5.64], [0.873, 1.704, 8.787], [5.806, 6.364, 10.244], [5.068, 8.579, 6.637], [4.565, 0.504, 9.494], [2.866, 3.073, 6.776], [4.376, 5.668, 2.741], [1.754, 10.313, 0.771], [4.933, 2.436, 3.89], [0.005, 5.285, 8.557], [9.788, 0.689, 2.821], [2.049, 0.008, 4.811], [2.325, 8.92, 8.259], [9.717, 1.343, 5.88], [1.885, 6.506, 0.753], [9.435, 2.755, 0.571], [9.962, 8.475, 6.179]], "O": [[8.624, 10.045, 6.704], [4.865, 3.228, 5.917], [1.246, 10.371, 2.698], [8.762, 7.982, 4.455], [0.15, 0.91, 0.037], [10.299, 6.661, 7.067], [6.111, 1.281, 5.368], [10.351, 6.305, 10.458], [0.959, 7.472, 2.481], [9.426, 9.303, 1.903], [10.348, 2.639, 2.28], [2.297, 1.979, 1.324], [9.319, 1.871, 7.917], [8.781, 6.718, 2.204], [4.923, 2.393, 0.011], [4.385, 9.341, 8.456], [7.846, 7.091, 10.367], [3.166, 9.07, 3.734], [6.822, 2.999, 7.356], [3.855, 4.748, 7.57], [8.605, 4.559, 0.745], [2.397, 0.319, 9.245], [2.042, 5.539, 9.407], [1.319, 1.563, 6.767], [2.443, 6.998, 7.278], [9.04, 3.165, 5.603], [8.75, 4.452, 8.236], [7.665, 2.543, 9.828], [3.76, 10.146, 0.854], [6.218, 0.183, 0.237], [3.304, 7.418, 2.028], [2.216, 3.979, 4.979], [5.298, 0.547, 3.122], [5.081, 6.718, 6.186], [2.547, 2.864, 8.969], [1.728, 4.695, 1.699], [6.272, 5.402, 8.607], [8.336, 9.762, 9.364], [5.786, 8.204, 0.695], [8.302, 1.17, 1.389], [6.275, 5.358, 1.592], [1.14, 7.81, 4.901], [6.255, 9.134, 5.104], [0.571, 1.738, 4.331], [6.442, 0.582, 7.891], [6.963, 9.282, 2.746], [1.764, 8.433, 10.268], [3.781, 3.596, 2.64], [4.302, 1.624, 7.618], [3.122, 9.581, 6.316], [5.541, 7.246, 3.346], [1.211, 4.408, 7.202], [8.284, 4.314, 3.374], [0.064, 10.05, 5.027], [0.564, 9.38, 7.608], [4.185, 6.968, 9.131], [0.185, 3.428, 9.658], [3.122, 1.667, 4.385], [10.229, 5.333, 4.652], [6.451, 2.783, 2.24], [4.007, 5.402, 0.662], [2.879, 6.274, 4.151], [8.396, 0.777, 4.242], [7.66, 5.422, 5.692], [5.753, 4.5, 3.892], [6.788, 8.466, 7.681]], "Si": [[3.2, 6.006, 8.328], [8.807, 4.593, 4.895], [5.742, 1.832, 6.853], [6.867, 4.303, 2.672], [2.26, 7.683, 3.536], [8.149, 2.975, 8.327], [8.883, 6.14, 0.72], [7.581, 9.842, 7.953]]}}, "structure_relaxed_by_dft": {"cubic_cell_side_angstrom": 10.461, "positions_angstrom": {"Al": [[6.733, 0.093, 4.139], [6.586, 1.838, 0.694], [9.762, 7.858, 2.966], [7.016, 7.9, 3.99]], "Hf": [[4.822, 9.104, 2.252], [7.673, 9.222, 0.678], [5.933, 5.013, 6.681], [1.725, 3.038, 3.119], [3.179, 3.449, 0.329], [1.387, 5.768, 5.63], [0.862, 1.675, 8.756], [5.797, 6.364, 10.211], [5.056, 8.562, 6.626], [4.528, 0.519, 9.484], [2.854, 3.05, 6.74], [4.361, 5.647, 2.737], [1.73, 10.273, 0.777], [4.925, 2.429, 3.873], [0.01, 5.263, 8.539], [9.774, 0.674, 2.834], [2.034, 0.019, 4.811], [2.325, 8.898, 8.239], [9.682, 1.349, 5.863], [1.893, 6.503, 0.743], [9.405, 2.719, 0.567], [9.938, 8.462, 6.166]], "O": [[8.592, 10.017, 6.681], [4.857, 3.212, 5.89], [1.277, 10.36, 2.713], [8.746, 7.952, 4.457], [0.137, 0.9, 0.042], [10.279, 6.659, 7.065], [6.085, 1.264, 5.349], [10.335, 6.273, 10.44], [0.968, 7.451, 2.478], [9.446, 9.274, 1.907], [10.319, 2.623, 2.275], [2.282, 1.977, 1.308], [9.286, 1.862, 7.899], [8.748, 6.712, 2.198], [4.901, 2.399, 0.008], [4.365, 9.322, 8.45], [7.839, 7.072, 10.325], [3.183, 9.056, 3.74], [6.798, 2.992, 7.331], [3.846, 4.727, 7.532], [8.579, 4.534, 0.76], [2.38, 0.307, 9.236], [2.051, 5.479, 9.395], [1.32, 1.543, 6.737], [2.416, 6.969, 7.269], [9.023, 3.178, 5.604], [8.723, 4.45, 8.217], [7.63, 2.539, 9.806], [3.732, 10.115, 0.856], [6.184, 0.175, 0.247], [3.301, 7.408, 2.028], [2.214, 3.977, 4.957], [5.291, 0.547, 3.103], [5.062, 6.701, 6.171], [2.536, 2.829, 8.94], [1.735, 4.69, 1.705], [6.244, 5.378, 8.58], [8.333, 9.758, 9.349], [5.785, 8.194, 0.689], [8.272, 1.12, 1.38], [6.256, 5.344, 1.57], [1.146, 7.81, 4.895], [6.247, 9.107, 5.098], [0.566, 1.746, 4.327], [6.419, 0.581, 7.873], [6.965, 9.26, 2.751], [1.748, 8.399, 10.235], [3.774, 3.578, 2.617], [4.277, 1.61, 7.586], [3.119, 9.543, 6.306], [5.538, 7.222, 3.328], [1.21, 4.39, 7.177], [8.277, 4.302, 3.363], [0.037, 10.032, 4.976], [0.571, 9.411, 7.571], [4.158, 6.959, 9.111], [0.179, 3.405, 9.627], [3.116, 1.67, 4.389], [10.211, 5.346, 4.631], [6.447, 2.773, 2.224], [3.996, 5.409, 0.66], [2.883, 6.266, 4.149], [8.363, 0.806, 4.235], [7.637, 5.437, 5.667], [5.747, 4.487, 3.877], [6.763, 8.442, 7.692]], "Si": [[3.193, 5.976, 8.306], [8.79, 4.601, 4.882], [5.721, 1.821, 6.832], [6.867, 4.295, 2.646], [2.268, 7.679, 3.533], [8.119, 2.974, 8.308], [8.86, 6.119, 0.716], [7.562, 9.822, 7.944]]}}, "run_times": ["melt and quench on the learned potential PET-MAD-S 1.6, 3 runs (100 atoms): 4,158 to 5,139 s each on 4 vCPUs (Intel Xeon).", "r²SCAN+rVV10 relaxation in VASP, 6 runs (100 to 102 atoms): 270 to 1,164 s each on 16 vCPUs (AMD EPYC, Intel Xeon).", "r²SCAN response to a field in VASP, 4 runs (100 to 102 atoms): 669 to 1,671 s each on 16 vCPUs (AMD EPYC, Intel Xeon).", "r²SCAN+rVV10 force constants in VASP, 4 runs (100 to 102 atoms): 556 to 889 s each on 16 vCPUs (AMD EPYC).", "r²SCAN+rVV10 elastic constants in VASP, 6 runs (100 to 102 atoms): 739 to 1,478 s each on 16 vCPUs (AMD EPYC, Intel Xeon).", "HSE06 levels in VASP, 4 runs (100 to 102 atoms): 163 to 313 s each on 16 vCPUs (AMD EPYC, Intel Xeon).", "r²SCAN optical spectrum in VASP, 4 runs (100 to 102 atoms): 662 to 1,023 s each on 16 vCPUs (AMD EPYC, Intel Xeon).", "melt and quench on the learned potential PET-MAD-S 1.6 (with VASP's single points, to correct its pressure), 3 runs (100 to 102 atoms): 6,380 to 8,409 s each on 4 vCPUs (AMD EPYC)."]}